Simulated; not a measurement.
{"formula": "Y2In3Ga3", "space_group": "Pmmm", "property": "relaxed structure and formation energy", "method": {"name": "r²SCAN", "program": "dft", "known_error": "On alloys and other crystals with few anions or none in our tests, it missed measured formation enthalpies by 0.05 eV per atom and volumes by 1.5% on average. Its competing phases and elements may have used any of our builds. Put on one zero, their energies agreed within 0.13 meV per atom in nine of ten, but about one magnetic run in fifty ended in another state."}, "notes": ["A learned potential took the relaxation's first steps, and DFT finished it. No distortion of lower symmetry was looked for, except any that an order of spins or orbitals brings, so the crystal may be unstable against one.", "The hull is built from a list of measured and predicted phases of these elements, in the same method. Most of those were relaxed by a learned potential and then loosely by DFT, which in a few left the potential's cell as it was.", "In our tests the cohesive energies of 22 transition metals missed by 0.4 eV per atom on average, and a compound carries its elements' errors in proportion.", "The states at the Fermi level are averaged over about 0.1 eV.", "A label such as In1 counts that element's sites, in the structure's order.", "The formation energy is relative to hcp Y (ferromagnetic in r²SCAN, unlike the real metal; the moments lower that metal by about 40 meV per Y atom), tetragonal In and α-Ga.", "Our list of phases has no other structure of this formula, so none was compared."], "values": {"formation_energy_eV_per_atom": -0.507, "energy_above_hull_meV_per_atom": 60, "cohesive_energy_eV_per_atom": 3.5, "band_gap_eV": 0.0, "states_at_fermi_level_per_eV_per_atom": 0.4, "unenhanced_sommerfeld_coefficient_mJ_per_K2_per_mol_of_atoms": 0.94, "density_g_per_cm3": 6.94, "volume_Å3_per_atom": 21.89, "magnetic_order": "none", "dimensions_of_bonding": 3, "is_polar": false, "nearest_neighbours_Å": {"In–Ga": 3.08, "Y–Ga": 3.08, "In–In": 3.11}, "neighbours": {"Y": "6 Ga (2 at 3.08 and 4 at 3.11 Å) and 6 In (2 at 3.12, 2 at 3.20 and 2 at 3.24 Å) [cuboctahedron]", "In1": "4 In at 3.11 Å, 4 Y at 3.20 Å and 4 Ga at 3.24 Å [cuboctahedron]", "In2": "4 In at 3.11 Å, 4 Ga at 3.20 Å and 4 Y at 3.24 Å [cuboctahedron]", "In3": "8 Ga (4 at 3.08 and 4 at 3.11 Å) and 4 Y at 3.12 Å [cuboctahedron]", "Ga1": "4 Y at 3.08 Å, 4 In at 3.11 Å and 4 Ga at 3.12 Å [cuboctahedron]", "Ga2": "6 In (2 at 3.08, 2 at 3.20 and 2 at 3.24 Å), 4 Y at 3.11 Å and 2 Ga at 3.12 Å [cuboctahedron]"}, "lowest_mixture_of_other_formulas": [{"formula": "YGa2", "space_group": "P6/mmm", "share_of_atoms": 0.562, "formation_energy_eV_per_atom": -0.773, "structure_is_from": "the Materials Project"}, {"formula": "YIn3", "space_group": "Pm-3m", "share_of_atoms": 0.25, "formation_energy_eV_per_atom": -0.528, "structure_is_from": "the Materials Project"}, {"formula": "In", "share_of_atoms": 0.188}], "energy_above_that_mixture_meV_per_atom": 60}, "structure": {"cell": {"a": 4.332, "b": 4.451, "c": 9.083}, "sites": [["Y", "2q", 0, 0, 0.259], ["In", "1b", 0.5, 0, 0], ["In", "1e", 0, 0.5, 0], ["In", "1g", 0, 0.5, 0.5], ["Ga", "1d", 0.5, 0, 0.5], ["Ga", "2t", 0.5, 0.5, 0.2587]], "relaxed_in": "r²SCAN", "before_relaxation": {"source": "a calculated one from the Alexandria database", "space_group": "Pmmm", "cell": {"a": 4.373, "b": 4.473, "c": 9.184}, "sites": [["Y", "2q", 0, 0, 0.2578], ["In", "1b", 0.5, 0, 0], ["In", "1e", 0, 0.5, 0], ["In", "1g", 0, 0.5, 0.5], ["Ga", "1d", 0.5, 0, 0.5], ["Ga", "2t", 0.5, 0.5, 0.2583]]}}, "notes_on_the_results": {"notes": ["The relaxed crystal is itself among the listed phases, one from Alexandria.", "No lower state came from starting with parallel or opposed spins."]}, "run_times": {"relaxation_and_ground_state": ["The learned potential PET-MAD, first guess at the structure, which DFT may not use (8 atoms): 11 s on 4 vCPUs (AMD EPYC).", "r²SCAN single point, 8 runs (8 atoms): from 9 s (180 k-points, light settings) to 23 s (180 k-points, spin-polarised, light settings) on 4 vCPUs (AMD EPYC), summing to 1.9 min.", "r²SCAN single point, 4 runs (16 atoms, spin-polarised, light settings): from 7 s (108 k-points) to 9 s (90 k-points) on 16 vCPUs (AMD EPYC), summing to 31 s.", "r²SCAN relaxation, 2 runs (8 atoms): 10 s (216 k-points, 5 steps) and 11 s (504 k-points, 4 steps) on 16 vCPUs (AMD EPYC).", "r²SCAN single point with band energies (8 atoms, 252 k-points, bands at 246 k-points): 9 s on 16 vCPUs (AMD EPYC).", "Together these used 25 vCPU-minutes."]}}